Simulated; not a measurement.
{"formula": "La3P2O", "space_group": "Pnma", "property": "Bader charges", "method": {"name": "r²SCAN, with Bader's analysis of the density", "program": "our DFT code", "known_error": "In our tests on over 100 crystals, our DFT code's and VASP's mean charges of an element differed by 0.01 e in the median, and by about 0.3 e at most, in perchlorates, where our DFT code's match a calculation with all the electrons."}, "notes": ["Sites are numbered by element in the order of the structure's list, and are given only where an element's atoms differ by 0.05 e or more.", "A Bader charge is not an oxidation state: in a salt it's usually smaller, and in an alloy it also counts how the atoms share the space.", "Our own script averages the atoms' charges, and gives any maximum of the density on a bond between two like atoms of a non-metal or metalloid to those atoms.", "Electrons between the atoms, as in an electride, count as an atom's unless the density has a maximum there."], "structure": {"cell": {"a": 11.718, "b": 4.183, "c": 12.23}, "sites": [["La", "4c", 0.0635, 0.25, 0.1345], ["La", "4c", 0.2275, 0.25, 0.8063], ["La", "4c", 0.3753, 0.25, 0.0672], ["P", "4c", 0.3205, 0.25, 0.4902], ["P", "4c", 0.496, 0.25, 0.8123], ["O", "4c", 0.2479, 0.25, 0.2111]], "relaxed_in": "r²SCAN", "starting_structure": "a calculated one from the Alexandria database"}, "values": {"mean_charges_e": {"La": 1.69, "P": -1.85, "O": -1.37}, "charges_of_unlike_sites_e": {"La1": 1.68, "La2": 1.76, "La3": 1.62}, "mean_basin_volumes_Å3": {"La": 22.7, "P": 34.0, "O": 13.6}}, "ground_state": {"method": "r²SCAN", "program": "our DFT code", "energy_above_hull_meV_per_atom": 53, "magnetic_order": "none"}, "run_times": {"this_property": ["Our DFT code, r²SCAN single point with Bader charges (24 atoms, 144 k-points): 36 s on 16 vCPUs (Intel Xeon)."]}}